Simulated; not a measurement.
{"formula": "BaNbF6", "space_group": "R-3m", "property": "band gap", "method": {"name": "HSE06, without phonons or spin–orbit coupling", "program": "dft", "known_error": "In our one test on a magnet of a 4d or 5d metal HSE06's gap was about 2 eV wider than the measured one, and in 44 magnetic insulators of 3d metals it missed by 0.7 eV on average."}, "notes": ["The least direct gap is taken within one spin.", "An atomic sphere holds only a third to three quarters of a 4d or 5d ion's spin.", "Coordinates of k are in the reciprocal axes of the conventional cell.", "The remaining notes are on the crystal's structure and ground state.", "r²SCAN can choose the wrong magnetic order, or give one to a crystal that really has none."], "caution": "The crystal's structure or ground state is in some doubt; see the notes after the results.", "values": {"band_gap_eV": 2.26, "gap_type": "indirect", "valence_top_at": "zone-boundary point k = (0.5, 0, 0.5)", "conduction_bottom_at": "zone-boundary point k = (0.5, 0.5, 0)", "least_direct_gap_eV": 2.33, "least_direct_gap_at": "zone-boundary point k = (0.5, 0, 0.5)", "sizes_of_the_largest_moments_within_atomic_spheres_μB": {"Nb": 0.49}}, "structure": {"cell": {"a": 7.597, "c": 7.292}, "sites": [["Ba", "3a", 0, 0, 0], ["Nb", "3b", 0, 0, 0.5], ["F", "18h", 0.1226, 0.8774, 0.657]], "relaxed_in": "r²SCAN", "starting_structure": "a calculated one, made by putting other elements into a structure from the Materials Project or the Crystallography Open Database and relaxing it with the learned potential PET-OMat"}, "ground_state": {"method": "r²SCAN", "program": "dft", "energy_above_hull_meV_per_atom": 45, "band_gap_eV": 0.73, "magnetic_order": "ferromagnetic", "kind_of_order_is_decided_in_this_method": false}, "notes_on_the_results": {"notes": ["Both edges belong to the majority spin.", "The remaining notes are on the crystal's structure and ground state.", "Another structure of this formula, one from OQMD in space group C2/m, lies 6 meV per atom below the crystal.", "The magnetic order is undecided, since the lowest states are too close to rank with confidence.", "The gap depends on the order: in r²SCAN and on the same k-points, another state, with opposed spins and no net moment, has a gap that is 0.10 eV wider."]}, "run_times": {"this_property": ["HSE06 single point with band energies (8 atoms, 4×4×4 k-mesh, bands at 1 k-point, spin-polarised): 15 s on 16 vCPUs (Intel Xeon)."]}}